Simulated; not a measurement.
{"formula": "LaP7", "space_group": "P2_1/c", "property": "electronic permittivity and Born charges", "method": {"name": "HSE06 perturbation theory, with the ions held, on the structure from r²SCAN", "program": "dft", "known_error": "In our tests of HSE06 on 19 crystals without moments, the electronic permittivity was typically 2% from the measured one, and at worst 35% too low."}, "notes": ["The structure's stability wasn't tested in HSE06."], "caution": "Some of these results are doubtful; see the notes after them.", "structure": {"cell": {"a": 7.047, "b": 11.763, "c": 10.342, "beta": 129.55}, "sites": [["La", "4e", 0.1136, 0.1511, 0.2159], ["P", "4e", 0.1629, 0.0113, 0.5089], ["P", "4e", 0.2682, 0.6002, 0.6802], ["P", "4e", 0.2874, 0.7195, 0.2493], ["P", "4e", 0.2966, 0.6613, 0.0493], ["P", "4e", 0.3146, 0.0353, 0.9094], ["P", "4e", 0.3163, 0.189, 0.0286], ["P", "4e", 0.3621, 0.1136, 0.7375]], "relaxed_in": "r²SCAN", "starting_structure": "a calculated one from the Materials Project"}, "values": {"electronic_permittivity": null, "refractive_index": null, "principal_refractive_indices": null, "birefringence": null, "reflectance_below_the_gap": null, "electronic_polarisability_Å3_per_formula_unit": null, "electronic_permittivity_tensor": null, "born_charges_e": null}, "ground_state": {"method": "r²SCAN", "program": "dft", "energy_above_hull_meV_per_atom": 0, "magnetic_order": "none"}, "notes_on_the_results": {"notes": ["Those differ slightly, which adds to the error of any difference between the runs, and can by itself fail a check.", "The numbers that follow are only as calculated, and are too unsure to count as results. The response to a field didn't converge with the k-points of our usual mesh, and no finer one was run.", "Electronic permittivity ε∞, with the ions held: 11.32 along b, and from 10.02 to 10.94 in the plane of a and c, with a mean of 10.76. Well below the gap and above the vibrations, the mean gives a refractive index of 3.281, and the birefringence is 0.199.", "Born charges in e, as means over directions, with their range over an element's sites: La +3.69, P −1.27 to +0.23.", "Where the gap without exact exchange is narrow or closed, as it is here, HSE06's electronic permittivity can be far off.", "The remaining notes are on the crystal's structure and ground state.", "At its size, the gap in r²SCAN is typically 20 to 40% too narrow, by our tests, and can be under half the real one."]}, "run_times": {"this_property": ["HSE06 single point (32 atoms, 12 k-points): 30 s on 16 vCPUs (AMD EPYC).", "HSE06 DFPT permittivity and Born charges with their ground state (32 atoms, 12 k-points): 30 min on 32 vCPUs (AMD EPYC).", "r²SCAN DFPT permittivity and Born charges with their ground state (32 atoms, 12 k-points): 2.1 min on 16 vCPUs (AMD EPYC).", "r²SCAN DFPT permittivity and Born charges with their ground state (32 atoms, 36 k-points, further k-points of its own for the field's response): 1.9 min on 16 vCPUs (AMD EPYC).", "Together these used 17 vCPU-hours."]}}